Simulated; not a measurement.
{"formula": "Y2Rh3PtGa4", "space_group": "P-4m2", "property": "relaxed structure and formation energy", "method": {"name": "r²SCAN", "program": "dft", "known_error": "On alloys and other crystals with few anions or none in our tests, it missed measured formation enthalpies by 0.05 eV per atom and volumes by 1.5% on average. Its competing phases and elements may have used any of our builds. Put on one zero, their energies agreed within 0.13 meV per atom in nine of ten, but about one magnetic run in fifty ended in another state."}, "notes": ["A learned potential took the relaxation's first steps, and DFT finished it. No distortion of lower symmetry was looked for, except any that an order of spins or orbitals brings, so the crystal may be unstable against one.", "The values with spin–orbit coupling rest on a further run, with no atom moved. All the others leave it out.", "The hull is built from a list of measured and predicted phases of these elements, in the same method. Most of those were relaxed by a learned potential and then loosely by DFT, which in a few left the potential's cell as it was.", "In our tests the cohesive energies of 22 transition metals missed by 0.4 eV per atom on average, and a compound carries its elements' errors in proportion.", "The states at the Fermi level are averaged over about 0.1 eV.", "A label such as Rh1 counts that element's sites, in the structure's order.", "The formation energy is relative to hcp Y (ferromagnetic in r²SCAN, unlike the real metal; the moments lower that metal by about 40 meV per Y atom), fcc Rh, fcc Pt and α-Ga.", "Our list of phases has no other structure of this formula, so none was compared."], "values": {"formation_energy_eV_per_atom": -0.91, "energy_above_hull_meV_per_atom": 39, "cohesive_energy_eV_per_atom": 5.07, "band_gap_eV": 0.0, "states_at_fermi_level_per_eV_per_atom": 0.45, "unenhanced_sommerfeld_coefficient_mJ_per_K2_per_mol_of_atoms": 1.05, "density_g_per_cm3": 8.96, "volume_Å3_per_atom": 17.8, "magnetic_order": "none", "formation_energy_with_spin_orbit_eV_per_atom": -0.904, "band_gap_with_spin_orbit_eV": 0.0, "states_at_fermi_level_with_spin_orbit_per_eV_per_atom": 0.45, "dimensions_of_bonding": 3, "is_polar": false, "nearest_neighbours_Å": {"Rh–Ga": 2.42, "Pt–Ga": 2.49, "Y–Ga": 3.17}, "neighbours": {"Y": "8 Ga (4 at 3.17 and 4 at 3.34 Å), 6 Rh (4 at 3.21 and 2 at 3.26 Å) and 2 Pt at 3.26 Å", "Rh1": "4 Ga at 2.49 Å, 4 Pt at 2.95 Å and 4 Y at 3.26 Å [distorted cuboctahedron]", "Rh2": "5 Ga (1 at 2.42 and 4 at 2.48 Å) and 4 Y at 3.21 Å", "Pt": "4 Ga at 2.49 Å, 4 Rh at 2.95 Å and 4 Y at 3.26 Å [distorted cuboctahedron]", "Ga1 and Ga2": "4 Rh at 2.48 Å, 4 Ga at 2.95 Å and 4 Y at 3.34 Å [distorted cuboctahedron]", "Ga3": "3 Rh (1 at 2.42 and 2 at 2.49 Å), 2 Pt at 2.49 Å and 4 Y at 3.17 Å"}, "shortest_distances_of_other_pairs_Å": {"Rh–Rh": 3.98}, "lowest_mixture_of_other_formulas": [{"formula": "YPtGa", "space_group": "Pnma", "share_of_atoms": 0.3, "formation_energy_eV_per_atom": -1.203, "structure_is_from": "the Materials Project"}, {"formula": "Y2Rh4Ga3", "space_group": "Cmce", "share_of_atoms": 0.3, "formation_energy_eV_per_atom": -0.909, "structure_is_from": "OQMD"}, {"formula": "RhGa", "space_group": "Pm-3m", "share_of_atoms": 0.233, "formation_energy_eV_per_atom": -0.727, "structure_is_from": "the Materials Project"}, {"formula": "Y2Rh3Ga5", "space_group": "Ibam", "share_of_atoms": 0.167, "formation_energy_eV_per_atom": -0.876, "structure_is_from": "OQMD"}], "energy_above_that_mixture_meV_per_atom": 39}, "structure": {"cell": {"a": 4.175, "c": 10.212}, "sites": [["Y", "2g", 0, 0.5, 0.2453], ["Rh", "1a", 0, 0, 0], ["Rh", "2g", 0, 0.5, 0.6306], ["Pt", "1b", 0.5, 0.5, 0], ["Ga", "1c", 0.5, 0.5, 0.5], ["Ga", "1d", 0, 0, 0.5], ["Ga", "2g", 0, 0.5, 0.8677]], "relaxed_in": "r²SCAN", "before_relaxation": {"source": "a calculated one from the Alexandria database", "space_group": "P-4m2", "cell": {"a": 4.217, "c": 10.268}, "sites": [["Y", "2g", 0, 0.5, 0.2437], ["Rh", "1a", 0, 0, 0], ["Rh", "2g", 0, 0.5, 0.6309], ["Pt", "1b", 0.5, 0.5, 0], ["Ga", "1c", 0.5, 0.5, 0.5], ["Ga", "1d", 0, 0, 0.5], ["Ga", "2g", 0, 0.5, 0.8675]]}}, "notes_on_the_results": {"notes": ["No lower state came from starting with parallel or opposed spins."]}, "run_times": {"relaxation_and_ground_state": ["The learned potential PET-MAD, first guess at the structure, which DFT may not use (10 atoms): 13 s on 4 vCPUs (AMD EPYC).", "r²SCAN single point, 8 runs (10 atoms): from 13 s (216 k-points, light settings) to 30 s (196 k-points, spin-polarised, light settings) on 4 vCPUs (AMD EPYC), summing to 2.6 min.", "r²SCAN single point, 4 runs (20 atoms, spin-polarised, light settings): from 19 s (98 k-points) to 30 s (108 k-points) on 16 vCPUs (AMD EPYC), summing to 99 s.", "r²SCAN relaxation (10 atoms, 256 k-points, 4 steps): 7 s on 16 vCPUs (AMD EPYC).", "r²SCAN single point with band energies (10 atoms, 256 k-points, bands at 126 k-points): 13 s on 16 vCPUs (AMD EPYC).", "r²SCAN single point with density of states (10 atoms, 147 k-points, 1,176-point k-mesh for the density of states): 34 s on 4 vCPUs (AMD EPYC).", "r²SCAN+SOC single point with density of states (10 atoms, 147 k-points, 1,176-point k-mesh for the density of states): 33 s on 16 vCPUs (AMD EPYC).", "Together these used 54 vCPU-minutes."]}}